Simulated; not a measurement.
{"series": "The ions of HfF₄₋ₙ(NH2)ₙ, in the gas", "what_changes": "the number of F ligands that NH2 replaces, n", "about": "These values are gathered from the members' own records, and the series may have further members that aren't given here. A pair of members is compared in the methods that have both. The methods disagree on it if two put it in opposite orders, each by more than any stated margin, and it's otherwise too close to tell if one is within that margin. Signs are counted likewise. A percentage is null where the mean size is within the margin. Agreement between methods doesn't show that they're right.", "quantities": [{"quantity": "the vertical ionisation energy, in eV", "methods_and_checks": ["Single points in PySCF, in a triple-zeta basis with diffuse functions (quadruple zeta for CCSD(T)), on ωB97X-D3(BJ) structures, with a shared spin–orbit shift and, unless the value is vertical, zero-point energy. A member may never have been made. The check that follows covers only the members that are marked as within it. On 24 measured vertical ionisation energies of transition metals' compounds (d⁰ and d¹⁰ halides and oxides, metallocenes and two carbonyls), ωB97M-V is off by a mean of 0.22 eV (2.3%), which passes the limit of 5% that was set beforehand, as do its trends."], "members": [{"member": "HfF4", "note": "ωB97M-V is 0.38 eV from CCSD(T) for this value, so the main value is unsure.", "ωB97M-V": 15.04, "PBE0-D3(BJ)": 14.44, "r²SCAN-D4": 13.82, "B2GP-PLYP-D3(BJ)": 14.96, "CCSD(T)": 15.42}, {"member": "HfF3(NH2)", "ωB97M-V": 10.62, "PBE0-D3(BJ)": 10.49, "r²SCAN-D4": 10.37, "B2GP-PLYP-D3(BJ)": 10.58, "CCSD(T)": 10.65}, {"member": "Hf(NH2)4", "ωB97M-V": 9.04, "PBE0-D3(BJ)": 8.51, "r²SCAN-D4": 8.16, "B2GP-PLYP-D3(BJ)": 8.9, "CCSD(T)": 9.06}], "agreement": {"margin": 0.05, "all methods": {"on_each_member's_sign": {"agree": 3, "disagree": 0}, "on_each_pair's_order": {"agree": 3, "disagree": 0}}, "PBE0-D3(BJ) against ωB97M-V": {"on_each_member's_sign": {"agree": 3, "disagree": 0}, "on_each_pair's_order": {"agree": 3, "disagree": 0}, "mean_difference": -0.42, "mean_absolute_difference_as_percent_of_the_mean_size": 3.6, "mean_absolute_difference_in_changes_between_members_as_percent_of_their_mean_size": 7.8}, "r²SCAN-D4 against ωB97M-V": {"on_each_member's_sign": {"agree": 3, "disagree": 0}, "on_each_pair's_order": {"agree": 3, "disagree": 0}, "mean_difference": -0.783, "mean_absolute_difference_as_percent_of_the_mean_size": 6.8, "mean_absolute_difference_in_changes_between_members_as_percent_of_their_mean_size": 16.2}, "B2GP-PLYP-D3(BJ) against ωB97M-V": {"on_each_member's_sign": {"agree": 3, "disagree": 0}, "on_each_pair's_order": {"agree": 3, "disagree": 0}, "mean_difference": -0.0867, "mean_absolute_difference_as_percent_of_the_mean_size": 0.7, "mean_absolute_difference_in_changes_between_members_as_percent_of_their_mean_size": 1.7}, "CCSD(T) against ωB97M-V": {"on_each_member's_sign": {"agree": 3, "disagree": 0}, "on_each_pair's_order": {"agree": 3, "disagree": 0}, "mean_difference": 0.143, "mean_absolute_difference_as_percent_of_the_mean_size": 1.2, "mean_absolute_difference_in_changes_between_members_as_percent_of_their_mean_size": 6.0}}}, {"quantity": "the adiabatic ionisation energy, in eV", "methods_and_checks": ["Single points in PySCF, in a triple-zeta basis with diffuse functions (quadruple zeta for CCSD(T)), on ωB97X-D3(BJ) structures, with a shared spin–orbit shift and, unless the value is vertical, zero-point energy. A member may never have been made. Each ion has the lowest form that any start reached. Other isomers weren't searched for, and may lie lower. The check that follows covers only the members that are marked as within it. On 23 measured adiabatic ionisation energies of transition metals' compounds (small oxides, carbonyls, Cp compounds and three monofluorides), ωB97M-V is off by a mean of 0.22 eV (2.9%), which passes the limit of 5% that was set beforehand, as do its trends."], "members": [{"member": "HfF4", "ωB97M-V": 14.04, "PBE0-D3(BJ)": 13.87, "r²SCAN-D4": 13.72, "B2GP-PLYP-D3(BJ)": 14.25, "CCSD(T)": 14.34}, {"member": "HfF3(NH2)", "ωB97M-V": 9.97, "PBE0-D3(BJ)": 9.87, "r²SCAN-D4": 9.81, "B2GP-PLYP-D3(BJ)": 9.94, "CCSD(T)": 9.97}, {"member": "Hf(NH2)4", "ωB97M-V": 8.31, "PBE0-D3(BJ)": 8.03, "r²SCAN-D4": 7.88, "B2GP-PLYP-D3(BJ)": 8.26, "CCSD(T)": 8.33}], "agreement": {"margin": 0.05, "all methods": {"on_each_member's_sign": {"agree": 3, "disagree": 0}, "on_each_pair's_order": {"agree": 3, "disagree": 0}}, "PBE0-D3(BJ) against ωB97M-V": {"on_each_member's_sign": {"agree": 3, "disagree": 0}, "on_each_pair's_order": {"agree": 3, "disagree": 0}, "mean_difference": -0.183, "mean_absolute_difference_as_percent_of_the_mean_size": 1.7, "mean_absolute_difference_in_changes_between_members_as_percent_of_their_mean_size": 3.1}, "r²SCAN-D4 against ωB97M-V": {"on_each_member's_sign": {"agree": 3, "disagree": 0}, "on_each_pair's_order": {"agree": 3, "disagree": 0}, "mean_difference": -0.303, "mean_absolute_difference_as_percent_of_the_mean_size": 2.8, "mean_absolute_difference_in_changes_between_members_as_percent_of_their_mean_size": 4.7}, "B2GP-PLYP-D3(BJ) against ωB97M-V": {"on_each_member's_sign": {"agree": 3, "disagree": 0}, "on_each_pair's_order": {"agree": 3, "disagree": 0}, "mean_difference": 0.0433, "mean_absolute_difference_as_percent_of_the_mean_size": 0.9, "mean_absolute_difference_in_changes_between_members_as_percent_of_their_mean_size": 4.5}, "CCSD(T) against ωB97M-V": {"on_each_member's_sign": {"agree": 3, "disagree": 0}, "on_each_pair's_order": {"agree": 3, "disagree": 0}, "mean_difference": 0.107, "mean_absolute_difference_as_percent_of_the_mean_size": 1.0, "mean_absolute_difference_in_changes_between_members_as_percent_of_their_mean_size": 5.2}}}, {"quantity": "the adiabatic electron affinity, in eV", "methods_and_checks": ["Single points in PySCF, in a triple-zeta basis with diffuse functions (quadruple zeta for CCSD(T)), on ωB97X-D3(BJ) structures, with a shared spin–orbit shift and, unless the value is vertical, zero-point energy. A member may never have been made. Each ion has the lowest form that any start reached. Other isomers weren't searched for, and may lie lower. The check that follows covers only the members that are marked as within it. On 36 measured adiabatic electron affinities of transition metals' compounds (mostly oxides and carbonyls, with only two halides), ωB97M-V is off by a mean of 0.20 eV (9.8%), which passes the limit of 12% that was set beforehand, as do its trends."], "members": [{"member": "HfF4", "ωB97M-V": 0.38, "PBE0-D3(BJ)": 0.41, "r²SCAN-D4": 0.43, "B2GP-PLYP-D3(BJ)": 0.4, "CCSD(T)": 0.41}, {"member": "HfF3(NH2)", "ωB97M-V": 0.04, "PBE0-D3(BJ)": 0.06, "r²SCAN-D4": 0.09, "B2GP-PLYP-D3(BJ)": 0.08, "CCSD(T)": 0.14}, {"member": "Hf(NH2)4", "note": "No form of Hf(NH2)4⁻ was found that holds its electron and lies less than 1 eV above Hf(NH2)4, in ωB97X-D3(BJ) and without zero-point energy."}], "agreement": {"margin": 0.05, "all methods": {"on_each_member's_sign": {"agree": 1, "disagree": 0, "too_close_to_tell": 1}, "on_each_pair's_order": {"agree": 1, "disagree": 0}}, "PBE0-D3(BJ) against ωB97M-V": {"on_each_member's_sign": {"agree": 1, "disagree": 0, "too_close_to_tell": 1}, "on_each_pair's_order": {"agree": 1, "disagree": 0}, "mean_difference": 0.025, "mean_absolute_difference_as_percent_of_the_mean_size": 11.9, "mean_absolute_difference_in_changes_between_members_as_percent_of_their_mean_size": 2.9}, "r²SCAN-D4 against ωB97M-V": {"on_each_member's_sign": {"agree": 1, "disagree": 0, "too_close_to_tell": 1}, "on_each_pair's_order": {"agree": 1, "disagree": 0}, "mean_difference": 0.05, "mean_absolute_difference_as_percent_of_the_mean_size": 23.8, "mean_absolute_difference_in_changes_between_members_as_percent_of_their_mean_size": 0.0}, "B2GP-PLYP-D3(BJ) against ωB97M-V": {"on_each_member's_sign": {"agree": 1, "disagree": 0, "too_close_to_tell": 1}, "on_each_pair's_order": {"agree": 1, "disagree": 0}, "mean_difference": 0.03, "mean_absolute_difference_as_percent_of_the_mean_size": 14.3, "mean_absolute_difference_in_changes_between_members_as_percent_of_their_mean_size": 5.9}, "CCSD(T) against ωB97M-V": {"on_each_member's_sign": {"agree": 1, "disagree": 0, "too_close_to_tell": 1}, "on_each_pair's_order": {"agree": 1, "disagree": 0}, "mean_difference": 0.065, "mean_absolute_difference_as_percent_of_the_mean_size": 31.0, "mean_absolute_difference_in_changes_between_members_as_percent_of_their_mean_size": 20.6}}}, {"quantity": "the peak of the total cross section for ionisation by electrons, in Å²", "methods_and_checks": ["The binary-encounter-Bethe (BEB) model, on PySCF's Hartree–Fock orbitals with its threshold moved to DFT's ionisation energy, or on G₀W₀'s levels from ωB97X-D3(BJ). Both have core potentials beyond Ne. On 1 measured peak cross section of a transition metal's compound, BEB on Hartree–Fock's levels is off by 0.30 Å² (2.0%), but that is too few to judge."], "members": [{"member": "HfF4", "BEB on Hartree–Fock's levels": 7.08, "BEB on G₀W₀'s levels": 8.18}, {"member": "HfF3(NH2)", "BEB on Hartree–Fock's levels": 8.4, "BEB on G₀W₀'s levels": 9.92}, {"member": "Hf(NH2)4", "BEB on Hartree–Fock's levels": 15.0, "BEB on G₀W₀'s levels": 16.9}], "agreement": {"BEB on G₀W₀'s levels against BEB on Hartree–Fock's levels": {"on_each_member's_sign": {"agree": 3, "disagree": 0}, "on_each_pair's_order": {"agree": 3, "disagree": 0}, "mean_difference": 1.51, "mean_absolute_difference_as_percent_of_the_mean_size": 14.8, "mean_absolute_difference_in_changes_between_members_as_percent_of_their_mean_size": 10.1}}}, {"quantity": "the mean static electronic polarisability, in Å³", "methods_and_checks": ["ωB97M-V without its VV10 term, in PySCF, with all electrons in x2c-TZVPPall and diffuse functions. The polarisability is the electronic part alone, from the dipole in small static fields. The check that follows covers only the members that are marked as within it. On 16 measured polarisabilities (of hydrides, halides, three metallocenes and OsO4), ωB97M-V is off by a mean of 0.31 Å³ (3.6%), which passes the limit of 6% that was set beforehand, as do its trends."], "members": [{"member": "HfF4", "ωB97M-V": 5.09}, {"member": "HfF3(NH2)", "ωB97M-V": 6.69}, {"member": "Hf(NH2)4", "ωB97M-V": 11.9}]}]}